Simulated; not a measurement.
{"reaction": "[TiF₂(H₂O)₄]⁺ + F⁻ ⇌ [TiF₃(H₂O)₃] + H₂O", "what": "Binding of F⁻, to give Ti(III) with 3 × fluoride, at a net charge of 0", "ligand": {"name": "fluoride", "as_a_neutral_molecule": "HF", "SMILES_without_its_movable_protons,_and_with_its_donors_numbered": "[F-:1]"}, "about": "An equilibrium in water at 25 °C and infinite dilution, of the sort that decides what wet etches, cleans and polishes dissolve and keep in solution. A complex here has one central atom, and is given in its lowest form found, with whatever number of bound waters that has. Ions and ligands are crossed to fill series, so many of these species would really precipitate, polymerise or react further, or form too slowly to be seen, and none of that is considered.", "series": ["Binding of F⁻, to give M(III) with 3 × fluoride, at a net charge of 0", "Binding of L, with a charge of −1, to give Ti(III) with 3 × L, at a net charge of 0", "Binding of F⁻, to give Ti(III) with n × fluoride, at a net charge of +3 − n"], "method": {"solvent": "There are two models of the water, both inside a continuum. The fuller one gives each solute 12 explicit outer waters, beyond any that are bound to its centre. The other has no outer waters. The continuum has no hydrogen bonds, and hydrates small or highly charged ions too weakly, so without outer waters a reaction that neutralises charge is often too favourable by many powers of ten.", "structures": "The learned potential OrbMol-v2, with a cheap continuum and corrections from DFT, searched the number of bound waters, the donors, the protons' places, the shape and the conformation. The lowest forms were then relaxed in B3LYP-D4 by PySCF, in C-PCM water with SMD's radii, with def2-SVP on H to F, def2-TZVP on heavier atoms (less the main groups' f functions), and diffuse functions on N, chalcogens and halogens. They were ranked by their free energy in ωB97M-V, the main method, less 8 kJ/mol for each bound water, which is our estimate of its gain from outer waters. The lowest was given outer waters, as were any close second and any likely form with one or two more bound waters, which may last only among outer ones. The lowest of those was then taken, by that method and the potential's vibrations, or by DFT's own where those were in doubt. It's used in every method. The model with no outer waters uses the form from which that cluster was begun, which needn't be its own lowest. Except under its clusters, a species is described below as it is with no outer waters.", "outer_waters": "The learned potential searched about 250 arrangements of the outer waters on that form, and B3LYP-D4 relaxed the whole of the likeliest cluster in which the solute keeps its protons and ligands. Its vibrations are from one-sided differences of DFT's forces, less the potential's estimate of their anharmonic error. A solute X has the chemical potential of X(H₂O)₁₂, less that of (H₂O)₁₂ at a twelfth of the liquid's concentration. One minimum so stands for the liquid's many arrangements. Bound waters may come off as it relaxes, which leaves more than 12 outer ones, and those further ones are subtracted at water's own chemical potential. The solute's conformation isn't searched again among the waters, so it may keep an inner hydrogen bond that they would really open. A free ligand, or an ion with only water's ligands, usually has the mean of two or three independent searches. Any CCSD(T) value with outer waters is ωB97M-V's, plus what CCSD(T) changes in the reaction without them, in which each proton is for this counted as H₃O⁺ less H₂O. There is none if a species has another form among the waters.", "free_energies": "All methods share the terms for nuclear motion: a rigid rotor with B3LYP-D4's unscaled harmonic vibrations, from differences of its forces, with Grimme's free-rotor entropy for modes under about 100 cm⁻¹. Small imaginary wavenumbers, which waters' nearly free turns often give, count as real. The terms include the spin's multiplicity and the symmetry number, which for a complex and its clusters is that of its donors on the nearest ideal polyhedron, halved if it's chiral and its ligand isn't. A linear complex has the whole molecule's, if that is larger. Other forms, conformers and orbital degeneracy aren't counted. Solutes are at 1 mol/L, and water is the pure liquid.", "stand_ins": "So it searched again, with a closed-shell element standing in for the centre, for the outer waters of [TiF₂(H₂O)₄]⁺, and for the outer waters of [TiF₃(H₂O)₃]. DFT relaxed both results with the real element, and the second was taken if it was clearly lower or a new form.", "energies": "Final energies are single points by PySCF, in the def2-TZVPD basis with density fitting, in SMD's continuum of water at 25 °C, with SMD18's radii for Br and I and at least 2 Å for each metal. Elements past Kr have def2's scalar-relativistic core potentials, and there is no other relativity, no spin–orbit coupling and no counterpoise correction. The second continuum is C-PCM, with 1.2 times the van der Waals radii (1.32 Å for H, and at least 2.4 Å for metals) and no surface tensions. The values in a vacuum are on the same structures. There most ions with two or more negative charges don't bind their last electrons, which only the basis holds in. Open shells are unrestricted. Several fillings of the centre's open shell were tried where its levels lie close.", "water": "With outer waters, a water molecule's chemical potential is the step from (H₂O)₁₂ to (H₂O)₁₃, by the means of about 16 searches of each. Without them, it's that of one molecule in the continuum, at 55.34 mol/L.", "properties": "Charges, spins and Wiberg's bond orders are of ωB97M-V's orbitals in SMD, in intrinsic atomic orbitals that are built on the free atoms' Hartree–Fock orbitals. The frontier levels are that calculation's too, where the lowest empty one is often a diffuse state, and the dipole is about the centre of mass.", "tests": "Of 464 species that were searched again with twice the starts, 13 came out over 14 kJ/mol lower with outer waters, which is 2.5 powers of ten in a constant, and 13 as much higher. The largest fall was 25 kJ/mol. Of 925 searches of outer waters on ions that had several, 1 ended over 25 kJ/mol above their middle one, or the lower of two. Such a stray is left out, but wouldn't be noticed in a complex with a ligand, which nearly always has only one. In 189 reactions with no outer waters, ωB97M-V/def2-QZVPPD was 2.9 kJ/mol from the main method on average (4.2% of their free energies' mean size). In 189 reactions with no outer waters, ωB97M-V by Psi4 was 0.9 kJ/mol from the main method on average (1.3% of their free energies' mean size).", "runs": "The runs below include those on rival forms, whose warnings needn't apply to the forms that are used."}, "results": [{"model": "with 12 outer waters", "equation": "[TiF₂(H₂O)₄]⁺ + F⁻ ⇌ [TiF₃(H₂O)₃] + H₂O", "known_error": "Against 553 binding constants that were measured, or follow from measured constants, ωB97M-V's values with 12 outer waters were 2.5 powers of ten off on average (50% of their mean size), with a mean error of +1.8. The other methods' average misses were: PBE0-D3(BJ) 3.3, r²SCAN-D4 2.9, CCSD(T) 2.5 (on 131). Between like-charged cases that differ only in the ion or the ligand, the 2741 changes were off by 67% of their measured mean size, and 92% of the 1754 of a power of ten or more had the right sign. Within one oxidation state, the 2708 changes were off by 67% of their measured mean size, and 92% of the 1736 of a power of ten or more had the right sign. The check of ωB97M-V, whose marks were 2 powers of ten, 50% and 85%, was missed. For the 270 with a ligand that we class, like this one, as binding by one donor, the mean error was +0.3, with a standard deviation of 1.9. For the 47 with this case's charges, the mean error was +0.0, with a standard deviation of 2.1. For the 44 with this ligand, the mean error was +0.1, with a standard deviation of 1.5. Too few have this ion to give an error for those.", "scatter": "Independent searches of one solute's outer waters scatter by about 6 kJ/mol, which here is a standard deviation of about 1.5 in the value.", "log₁₀ K of binding": {"ωB97M-V": 1.2, "PBE0-D3(BJ)": 0.7, "r²SCAN-D4": 0.9}, "agreement": "The 3 methods agree in sign, and span 0.5, or 42% of ωB97M-V's value. They share the structures and the model of the water, whose errors aren't in that spread."}, {"model": "with no outer waters", "equation": "[TiF₂(H₂O)₄]⁺ + F⁻ ⇌ [TiF₃(H₂O)₃] + H₂O", "known_error": "Against 553 binding constants that were measured, or follow from measured constants, ωB97M-V's values with no outer waters were 9.3 powers of ten off on average (185% of their mean size), with a mean error of +9.3. The other methods' average misses were: PBE0-D3(BJ) 10.0, r²SCAN-D4 10.1, LC-ωPBE-D3(BJ) 10.4, CCSD(T) 9.1 (on 188). Between like-charged cases that differ only in the ion or the ligand, the 2741 changes were off by 121% of their measured mean size, and 93% of the 1754 of a power of ten or more had the right sign. Within one oxidation state, the 2708 changes were off by 120% of their measured mean size, and 93% of the 1736 of a power of ten or more had the right sign. The check of ωB97M-V, whose marks were 2 powers of ten, 50% and 85%, was missed. For the 270 with a ligand that we class, like this one, as binding by one donor, the mean error was +6.9, with a standard deviation of 5.1. For the 47 with this case's charges, the mean error was +7.4, with a standard deviation of 4.2. For the 44 with this ligand, the mean error was +14.4, with a standard deviation of 3.7. Too few have this ion to give an error for those.", "log₁₀ K of binding": {"ωB97M-V": 16.6, "PBE0-D3(BJ)": 16.5, "r²SCAN-D4": 17.7, "LC-ωPBE-D3(BJ)": 15.8}, "agreement": "The 4 methods agree in sign, and span 1.9, or 11% of ωB97M-V's value. They share the structures and the model of the water, whose errors aren't in that spread.", "in_another_continuum": {"ωB97M-V in C-PCM": 19.5}}], "free_energy's_parts_kJ_per_mol": {"ωB97M-V energy in a vacuum": -637.0, "ωB97M-V SMD solvation": 542.6, "B3LYP-D4 nuclear motion, with spin and symmetry": -0.5, "total with no outer waters": -94.9, "ωB97M-V change to the model with outer waters": 88.3, "total with 12 outer waters": -6.6}, "species": [{"species": "[TiF₂(H₂O)₄]⁺", "spin": "doublet", "spins_tried": ["doublet"], "ωB97M-V_⟨S²⟩": 0.751, "coordination_number": 6, "shape": "octahedral", "opposite_each_other": ["F and F", "H₂O and H₂O", "H₂O and H₂O"], "bonds_to_the_centre": [{"donor": "F", "B3LYP-D4_lengths_Å": [1.86, 1.862], "ωB97M-V_bond_orders": [0.67, 0.67]}, {"donor": "H₂O", "B3LYP-D4_lengths_Å": [2.124, 2.15, 2.154, 2.192], "ωB97M-V_bond_orders": [0.34, 0.32, 0.32, 0.29]}], "ωB97M-V_charges_e": {"Ti": 1.47, "F, on average": -0.59, "H₂O, on average": 0.18}, "ωB97M-V_spin_on_the_centre": 1.0, "most_positive_proton": {"on": "O", "ωB97M-V_charge_e": 0.443, "B3LYP-D4_bond_length_Å": 0.972}, "ωB97M-V_levels_eV": {"highest filled": -8.873, "lowest empty": 0.422}, "ωB97M-V_dipole_D": 1.86, "ωB97M-V_SMD_solvation_energy_kJ_per_mol": -380.1, "B3LYP-D4_zero_point_energy_kJ_per_mol": 265.5, "symmetry_number": 8, "searched": {"relaxations by the learned potential": 396, "constitutions ranked by DFT": 19, "forms that DFT began to relax": 13}, "its_clusters_with_outer_waters": [{"hydrogen_bonds_given_to_the_outer_waters": 8, "hydrogen_bonds_taken_from_them": 3, "ωB97M-V_charge_on_them_e": 0.46, "B3LYP-D4_bonds_to_the_centre_Å": {"F": [1.848, 1.984], "H₂O": [2.109, 2.118, 2.119, 2.128]}, "ωB97M-V_chemical_potential_less_that_with_no_outer_waters_kJ_per_mol": -33.0}]}, {"species": "F⁻", "spin": "singlet", "ωB97M-V_most_negative_donor's_charge_e": -1.0, "ωB97M-V_levels_eV": {"highest filled": -10.196, "lowest empty": 3.901}, "ωB97M-V_dipole_D": 0.0, "ωB97M-V_SMD_solvation_energy_kJ_per_mol": -358.7, "B3LYP-D4_zero_point_energy_kJ_per_mol": 0.0, "symmetry_number": 1, "its_clusters_with_outer_waters": [{"hydrogen_bonds_given_to_the_outer_waters": 0, "hydrogen_bonds_taken_from_them": 5, "ωB97M-V_charge_on_them_e": -0.36, "ωB97M-V_chemical_potential_less_that_with_no_outer_waters_kJ_per_mol": -73.5}, {"hydrogen_bonds_given_to_the_outer_waters": 0, "hydrogen_bonds_taken_from_them": 4, "ωB97M-V_charge_on_them_e": -0.35, "ωB97M-V_chemical_potential_less_that_with_no_outer_waters_kJ_per_mol": -68.4}, {"hydrogen_bonds_given_to_the_outer_waters": 0, "hydrogen_bonds_taken_from_them": 4, "ωB97M-V_charge_on_them_e": -0.33, "ωB97M-V_chemical_potential_less_that_with_no_outer_waters_kJ_per_mol": -70.5}]}, {"species": "[TiF₃(H₂O)₃]", "spin": "doublet", "spins_tried": ["doublet"], "ωB97M-V_⟨S²⟩": 0.751, "coordination_number": 6, "shape": "octahedral", "opposite_each_other": ["F and F", "F and H₂O", "H₂O and H₂O"], "bonds_to_the_centre": [{"donor": "F", "B3LYP-D4_lengths_Å": [1.878, 1.88, 1.923], "ωB97M-V_bond_orders": [0.63, 0.63, 0.56]}, {"donor": "H₂O", "B3LYP-D4_lengths_Å": [2.169, 2.172, 2.275], "ωB97M-V_bond_orders": [0.3, 0.3, 0.22]}], "ωB97M-V_charges_e": {"Ti": 1.45, "F, on average": -0.64, "H₂O, on average": 0.15}, "ωB97M-V_spin_on_the_centre": 0.96, "most_positive_proton": {"on": "O", "ωB97M-V_charge_e": 0.436, "B3LYP-D4_bond_length_Å": 0.971}, "ωB97M-V_levels_eV": {"highest filled": -7.912, "lowest empty": 0.557}, "ωB97M-V_dipole_D": 8.23, "ωB97M-V_SMD_solvation_energy_kJ_per_mol": -165.4, "B3LYP-D4_zero_point_energy_kJ_per_mol": 207.3, "symmetry_number": 2, "searched": {"relaxations by the learned potential": 176, "constitutions ranked by DFT": 8, "forms that DFT began to relax": 9}, "other_forms": [{"form": "[TiF₃(H₂O)₂]", "spin": "doublet", "shape": "trigonal bipyramidal", "donors": {"F": 3, "H₂O": 2}, "free_energy_above_it_with_no_outer_waters_kJ_per_mol": {"ωB97M-V": 18.1, "PBE0-D3(BJ)": 11.2, "r²SCAN-D4": 16.9, "LC-ωPBE-D3(BJ)": 12.4}}], "B3LYP-D4_harmonic_wavenumbers_cm⁻¹": "92 113 118 127 152 169 173 178 191 193 199 201 263 299 303 365 368 387 494 524 527 565 572 607 1577 1579 1582 3747 3749 3760 3821 3822 3836", "B3LYP-D4_atoms_Å": "Ti 0.000 0.000 0.000; F 1.324 1.388 -0.135; F -1.511 1.100 0.186; F 1.159 -1.473 -0.142; O -1.556 -1.647 0.202; O -0.252 0.033 -2.154; O 0.256 -0.026 2.157; H -2.441 -1.450 -0.144; H -1.313 -2.505 -0.180; H -0.563 -0.769 -2.605; H 0.479 0.379 -2.692; H -0.460 -0.394 2.701; H 0.526 0.799 2.591", "its_clusters_with_outer_waters": [{"hydrogen_bonds_given_to_the_outer_waters": 6, "hydrogen_bonds_taken_from_them": 6, "ωB97M-V_charge_on_them_e": 0.16, "B3LYP-D4_bonds_to_the_centre_Å": {"F": [1.895, 1.935, 1.944], "H₂O": [2.119, 2.145, 2.272]}, "ωB97M-V_chemical_potential_less_that_with_no_outer_waters_kJ_per_mol": -24.5}], "the_first_cluster's_B3LYP-D4_atoms_Å": "Ti 0.000 0.000 0.000; F 1.511 1.176 0.283; F -1.123 1.326 -0.872; F 0.854 -1.514 0.755; O -1.789 -1.379 -0.248; O 0.804 -0.464 -1.933; O -0.793 0.525 1.894; H -2.586 -0.930 -0.607; H -1.678 -2.244 -0.723; H 0.869 0.348 -2.491; H 0.391 -1.167 -2.508; H -1.448 -0.113 2.260; H -1.117 1.447 2.116; O -1.335 3.956 -0.017; H -1.285 3.094 -0.473; H -1.593 3.696 0.898; O 0.577 4.113 3.531; H 0.949 3.981 2.621; H 1.094 3.527 4.104; O -4.207 2.564 3.458; H -4.393 1.781 2.877; H -4.302 2.234 4.364; O -3.702 0.518 -0.831; H -4.246 0.660 -1.620; H -2.887 1.046 -0.964; O 1.333 3.789 0.910; H 0.451 3.976 0.518; H 1.463 2.832 0.719; O -2.615 -1.449 2.382; H -2.486 -2.237 2.930; H -2.358 -1.697 1.465; O 0.552 2.037 -3.026; H -0.204 2.066 -2.410; H 0.160 2.116 -3.910; O -0.228 -2.389 -3.487; H -0.674 -2.974 -2.827; H -0.939 -2.059 -4.056; O 0.852 -4.139 0.216; H 0.686 -4.629 1.036; H 0.899 -3.193 0.486; O -1.277 -3.768 -1.386; H -1.926 -4.487 -1.381; H -0.530 -4.050 -0.793; O -4.637 0.417 1.822; H -4.377 0.554 0.885; H -4.029 -0.288 2.128; O -1.688 2.941 2.504; H -2.549 2.886 2.989; H -1.016 3.383 3.072"}], "run_times": ["a search by a learned potential (OrbMol-v2, with a cheap continuum), with single points by B3LYP-D4 in C-PCM water in PySCF, 2 runs (3 to 18 atoms): 18 to 128 s each on 8 vCPUs (AMD EPYC, Intel Xeon).", "relaxation of the likeliest forms by B3LYP-D4 in C-PCM water, in PySCF, 3 runs (15 to 18 atoms): 653 to 815 s each on 8 vCPUs (AMD EPYC).", "a search by a learned potential (OrbMol-v2, with a cheap continuum), with single points and forces by B3LYP-D4 in C-PCM water in PySCF, 3 runs (15 to 18 atoms): 184 to 279 s each on 8 vCPUs (AMD EPYC).", "relaxation of the likeliest forms by B3LYP-D4 in C-PCM water, in PySCF (3 atoms): 17 s on 4 vCPUs (AMD EPYC).", "vibrations by B3LYP-D4 in C-PCM water, in PySCF, 2 runs (3 to 10 atoms): 5 to 182 s each on 4 vCPUs (AMD EPYC).", "def2-TZVPD single points in PySCF, in four functionals in SMD water, and in ωB97M-V also in C-PCM and a vacuum, 11 runs (1 to 15 atoms): 8 to 366 s each on 4 vCPUs (AMD EPYC).", "vibrations by B3LYP-D4 in C-PCM water, in PySCF, 2 runs (13 to 15 atoms): 158 to 233 s each on 16 vCPUs (AMD EPYC).", "a search of outer waters by a learned potential (OrbMol-v2, with a cheap continuum), 5 runs (37 to 51 atoms): 409 to 813 s each on 32 vCPUs (AMD EPYC, Intel Xeon).", "relaxation with outer waters by B3LYP-D4 in C-PCM water, in PySCF, 7 runs (37 to 51 atoms): 219 to 2,997 s each on 16 vCPUs (AMD EPYC).", "a search of outer waters by a learned potential (OrbMol-v2, with a cheap continuum), with a closed-shell stand-in for the centre, 2 runs (49 to 51 atoms): 885 to 1,116 s each on 32 vCPUs (AMD EPYC, Intel Xeon).", "vibrations with outer waters by B3LYP-D4 in C-PCM water, in PySCF, 9 runs (37 to 51 atoms): 590 to 1,973 s each on 32 vCPUs (AMD EPYC, Intel Xeon).", "def2-TZVPD single points in PySCF, in three functionals in SMD water, 2 runs (49 to 51 atoms): 1,319 to 1,595 s each on 16 vCPUs (AMD EPYC).", "single point by B3LYP-D4 in C-PCM water, in PySCF (1 atoms): 10 s on 4 vCPUs (AMD EPYC).", "def2-TZVPD single points in PySCF, in three functionals in SMD water, 3 runs (37 atoms): 510 to 528 s each on 8 vCPUs (AMD EPYC)."]}